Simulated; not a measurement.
{"formula": "ZnV3(P2O7)2", "space_group": "P2_1/c", "property": "relaxed structure and formation energy", "method": {"name": "r²SCAN+U (U = 1 eV on V)", "program": "dft", "known_error": "On oxides and halides with a U in our tests, it missed measured formation enthalpies by 0.03 eV per atom and volumes by 1% on average. Its competing phases and elements may have used any of our builds. Put on one zero, their energies agreed within 0.13 meV per atom in nine of ten, but about one magnetic run in fifty ended in another state."}, "notes": ["The hull is built from a list of measured and predicted phases of these elements, in the same method. Most of those were relaxed by a learned potential and then loosely by DFT, which in a few left the potential's cell as it was.", "The energies of the metals with a U, and of O₂, F₂ and Cl₂, each have a shift that is fitted to measured formation enthalpies.", "A label such as V1 counts that element's sites, in the structure's order.", "The formation energy is relative to hcp Zn, V's fitted energy, black P (measured enthalpies usually start from red P or else from white P, which lies higher) and O₂'s fitted energy.", "Its gap is called direct or indirect in the zone of the magnetic cell, which is twice as large as the crystal's primitive cell and folds its bands.", "In our tests on oxides, the gap in r²SCAN with a U missed measured ones by 0.5 eV on average, and was about as often too wide as too narrow.", "r²SCAN+U can choose the wrong magnetic order, or give one to a crystal that really has none."], "values": {"formation_energy_eV_per_atom": -2.376, "energy_above_hull_meV_per_atom": 71, "band_gap_eV": 1.62, "gap_is_direct": false, "least_direct_gap_eV": 1.64, "density_g_per_cm3": 3.93, "volume_Å3_per_atom": 10.88, "magnetic_order": "antiferromagnetic", "kind_of_order_is_decided_in_this_method": true, "net_moment_μB_per_formula_unit": 0.0, "dimensions_of_bonding": 3, "is_polar": false, "nearest_neighbours_Å": {"P–O": 1.49, "V–O": 2.09, "Zn–O": 2.12}, "neighbours": {"Zn": "6 O (2 at 2.12, 2 at 2.21 and 2 at 2.49 Å)", "V1": "6 O (2 at 2.10, 2 at 2.19 and 2 at 2.24 Å) [VO₆ octahedron, angles 75 to 105°]", "V2": "6 O at 2.09 to 2.26 Å [VO₆ octahedron, angles 79 to 103°; 1 more O at 2.96 Å]", "P1 and P2": "4 O at 1.49 to 1.61 Å", "O1": "1 P at 1.49 Å and 1 V at 2.13 Å (P–O–V 126°)", "O2 and O5": "1 P at 1.53 Å, 1 Zn at 2.12 to 2.21 Å and 1 V at 2.24 to 2.26 Å", "O3": "2 P at 1.59 and 1.61 Å (138° apart)", "O4": "1 P at 1.55 Å, 2 V at 2.15 and 2.19 Å and 1 Zn at 2.49 Å", "O6 and O7": "1 P at 1.51 to 1.52 Å and 2 V at 2.09 to 2.11 Å"}, "shortest_distances_of_other_pairs_Å": {"V–V": 2.95, "Zn–V": 3.58}, "lowest_mixture_of_other_formulas": [{"formula": "VPO4", "space_group": "Cmcm", "share_of_atoms": 0.545, "formation_energy_eV_per_atom": -2.574, "structure_is_from": "the Materials Project"}, {"formula": "Zn3V4(PO4)6", "space_group": "P-1", "share_of_atoms": 0.42, "formation_energy_eV_per_atom": -2.454, "structure_is_from": "the Materials Project"}, {"formula": "ZnP2", "space_group": "P4_32_12", "share_of_atoms": 0.034, "formation_energy_eV_per_atom": -0.331, "structure_is_from": "the Materials Project"}], "energy_above_that_mixture_meV_per_atom": 71}, "structure": {"cell": {"a": 7.238, "b": 7.34, "c": 9.751, "beta": 112.48}, "sites": [["Zn", "2a", 0, 0, 0], ["V", "2b", 0.5, 0, 0], ["V", "4e", 0.3211, 0.1361, 0.4845], ["P", "4e", 0.0815, 0.0911, 0.6971], ["P", "4e", 0.3538, 0.7063, 0.1817], ["O", "4e", 0.1326, 0.5556, 0.8303], ["O", "4e", 0.1276, 0.237, 0.6032], ["O", "4e", 0.1515, 0.6001, 0.1527], ["O", "4e", 0.2075, 0.1156, 0.8652], ["O", "4e", 0.2902, 0.6139, 0.5973], ["O", "4e", 0.47, 0.5896, 0.1137], ["O", "4e", 0.4585, 0.7158, 0.3489]], "relaxed_in": "r²SCAN+U (U = 1 eV on V)", "before_relaxation": {"source": "a calculated one from the Materials Project", "space_group": "P2_1/c", "cell": {"a": 7.443, "b": 7.783, "c": 9.537, "beta": 111.54}, "sites": [["Zn", "2a", 0, 0, 0], ["V", "2b", 0.5, 0, 0], ["V", "4e", 0.3106, 0.129, 0.4763], ["P", "4e", 0.0922, 0.0672, 0.709], ["P", "4e", 0.3627, 0.709, 0.1855], ["O", "4e", 0.1102, 0.526, 0.7982], ["O", "4e", 0.1188, 0.1953, 0.5967], ["O", "4e", 0.1664, 0.6184, 0.1769], ["O", "4e", 0.2186, 0.1155, 0.8762], ["O", "4e", 0.3003, 0.6204, 0.5987], ["O", "4e", 0.4598, 0.5888, 0.1072], ["O", "4e", 0.4816, 0.7197, 0.3549]]}}, "notes_on_the_results": {"notes": ["DFT reaches this structure both by itself and after a learned potential has taken the relaxation's first steps. No distortion of lower symmetry was looked for, except any that an order of spins or orbitals brings, so the crystal may be unstable against one.", "Through its 6 O, Zn shares edges with 4 V, and corners with 6 P. Through its 6 O, V1 shares edges with 2 Zn and 2 V, and corners with 6 P. Through its 6 O, V2 shares edges with 1 Zn and 2 V, and corners with 6 P. Through its 4 O, P1 shares corners with 2 Zn, 4 V and 1 P (P–O–P 138°). Through its 4 O, P2 shares corners with 1 Zn, 5 V and 1 P (P–O–P 138°).", "No other structure of this formula was found to lie lower.", "Occupations of the d shells' natural orbitals, out of 1 for each spin, with U = 1 eV on V: V1, majority 0.99, 0.98, 0.97, 0.14, 0.12 and minority 0.12, 0.10, 0.06, 0.04, 0.03; V2, majority 0.99, 0.98, 0.97, 0.13, 0.12 and minority 0.12, 0.11, 0.04, 0.03 × 2."]}, "run_times": {"relaxation_and_ground_state": ["The learned potential PET-OMat, first guess at the structure, which DFT may not use (44 atoms): 13 s on 4 vCPUs (Intel Xeon).", "r²SCAN+U single point, 29 runs: from 10 s (44 atoms, 24 k-points, spin-polarised, light settings) to 2.4 min (88 atoms, 40 k-points, spin-polarised) on 16 vCPUs (AMD EPYC), summing to 11 min.", "r²SCAN+U relaxation, 4 runs (spin-polarised): from 34 s (44 atoms, 3×3×3 k-mesh, 7 steps) to 83 s (88 atoms, 12 k-points, 8 steps) on 16 vCPUs (AMD EPYC), summing to 3.2 min.", "r²SCAN+U search for the lowest filling of the orbitals (44 atoms, 6 k-points, spin-polarised, light settings): 86 s on 4 vCPUs (AMD EPYC).", "r²SCAN+U single point with band energies, 2 runs (88 atoms, 40 k-points, spin-polarised): 2.4 min (bands at 19 k-points) and 5.0 min (bands at 49 k-points) on 16 vCPUs (AMD EPYC).", "Together these used 5.8 vCPU-hours."]}}